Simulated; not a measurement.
{"title": "Electromigration barriers: the Ca adatom on CaSi(010)", "crystal": {"formula": "CaSi", "structure": "CrB type", "space group": "Cmcm (63)", "r²SCAN conventional cell's edges in Å, and its angles": [4.544, 10.696, 3.901, 90.0, 90.0, 90.0]}, "face": "An ideal cut, bare and relaxed, with no search for a reconstruction or segregation. It has Ca outermost. Of this plane's 4 ideal cuts it's the lowest in r²SCAN, at the exact composition. Of the 5 densest lattice planes that were compared, this has the lowest r²SCAN surface energy, as the mean of a cut's two sides. Those cuts are all between whole layers. A face with only part of its top layer wasn't among them, and can be lower.", "method": "Plane-wave PAW DFT, in a periodic slab of 64 atoms, 8.2 Å thick, with its lowest layers held, about 15 Å of vacuum and a dipole correction, at the perfect crystal's lattice at 0 K, with no spin–orbit coupling or zero-point energy. The learned potential PET-MAD proposed the starting structures, and gives none of the values. Structures and vibrations are r²SCAN's, without spin, with 0.25 eV of Gaussian smearing and k-points about 0.20 Å⁻¹ apart. Energies are single points on an interpolated mesh that is twice as fine, extrapolated from 0.15 eV of smearing to none, each with a search for lower electronic and magnetic states at 0.40 Å⁻¹. PBEsol and RPBE take those structures, scaled to their own volumes of the crystal. The smooth cutoff's middle is 360 eV in r²SCAN and 360 eV in the others.", "lab_check": "This method missed its lab check. The main method differed from 11 measured barriers of a metal's own adatom, on faces of Al, Cu, Ir, Rh and W, by 22% on average (9 too high), and gave no value for 1 more. Our limit for passing is 20%. Vacancies, formation energies and compounds' faces are unchecked.", "our_tests": "In r²SCAN, on pure metals, larger slabs moved 47 defects' easiest barriers on average by 5% of their mean size (0.29 eV at most, and 8 by over 10%), their formation energies by 10% (0.22 eV, and 22), and 39 activation energies by 4% (0.28 eV, and 7). Denser k-points moved barriers and activation energies by under 1% on average, and δD's prefactor by up to twofold. Compounds' faces weren't tested so. A search can miss a lower form or route. ", "about": "As this defect travels it carries 1 Ca atom with it. A migration barrier is the highest saddle of the lowest route found on which the defect advances without end, over the lowest form that has the same atoms, which needn't lie on that route. How much it carries depends on its number too, so the activation energy adds its formation energy, with atoms taken from or given to the bulk. That is an effective energy at 300 °C, with the chemical potentials that the bulk's single defects set at the exact composition. δD is its number per area in equilibrium, with its vibrations' entropy, times its diffusion coefficient and an atom's volume, on a terrace with no steps or thermal expansion. Neither δD nor the activation energy is given where it forms for under 0.15 eV in this slab, since a face with so cheap a defect wouldn't stay as it was cut. Rates are from classical harmonic transition-state theory, with the forms in equilibrium with each other, and are poor for barriers under about 0.15 eV. All methods use r²SCAN's vibrations of all the free atoms, in which any mode under 0.7 THz counts as that, but for a saddle's unstable one. Diffusion is that of a walk on the listed hops. A hop with no prefactor of its own takes that of r²SCAN's limiting one, and a form with no vibrations of its own takes the entropy of r²SCAN's lowest. The walk's count of parallel paths can be threefold off. The temperatures stand for a working chip, an accelerated test and the hottest step in making its wiring, at zero pressure. The current's force isn't calculated here. Lengths are in Å, volumes in Å³, charges in e and moments in μB. Bader charges are rough, and are left out where the program found their basins unstable.", "search": {"about": "The potential tried the extra atom's hops, alone and in exchange with a neighbour. The defect could have at most two further misplaced atoms or empty sites, within about 5 Å, and no deeper than 1.6 Å. That width left out its displaced neighbours. A second search, from another seed, went on from the first. It sought no saddle over 7 eV. r²SCAN screened the likely hops by single points, and refined the lowest routes by climbing-image elastic bands.", "on the potential": {"forms": 5, "elastic bands": 42}, "in r²SCAN": {"single points": 7, "relaxations": 3, "elastic bands": 2}}, "supercell": [[7.802, -9.0873, 0.0], [7.802, 9.0873, 0.0], [0.0, 0.0, 23.0]], "top layers of the clean face, in r²SCAN": {"Si": {"mean Bader charge": -1.31}, "Ca": {"mean Bader charge": 1.35}}, "forms, with energies over each method's lowest": [{"form": 1, "energy, eV": {"r²SCAN": 0.0, "PBEsol": 0.0, "RPBE": 0.0}, "in r²SCAN": {"parts": [{"part": "Ca adatom", "height over the top": 2.42, "straight beneath": "Si, 3.0 down", "neighbours": {"Si": "1 at 3.00", "Ca": "4 at 3.81"}, "Bader charge": 0.01, "moment": 0.18}], "structure": {"elements, in order": "Si8Ca8Si24Ca25", "positions": [[0.9752, 0.0, 7.2458], [4.8762, -4.5436, 7.2458], [4.8762, 0.0, 7.2458], [4.8762, 4.5436, 7.2458], [8.7772, -4.5436, 7.2458], [8.7772, 0.0, 7.2458], [8.7772, 4.5436, 7.2458], [12.6782, 0.0, 7.2458], [2.9257, 2.2718, 6.5], [6.8267, -2.2718, 6.5], [6.8267, 2.2718, 6.5], [6.8267, 6.8154, 6.5], [10.7277, -2.2718, 6.5], [10.7277, 2.2718, 6.5], [2.9257, -2.2718, 6.5], [6.8267, -6.8154, 6.5], [2.9257, 0.001, 8.709], [8.7831, -6.8153, 12.6115], [2.9257, 2.2719, 14.1551], [6.827, -4.5446, 8.7047], [4.8764, -2.2747, 12.5803], [6.8267, -2.2717, 14.0569], [6.8265, 0.001, 8.7047], [4.8705, 2.2719, 12.6115], [6.8362, 2.2718, 14.0771], [6.8265, 4.5427, 8.7047], [12.6785, -2.2687, 12.5803], [6.8268, 6.8155, 14.0569], [10.7277, -4.5446, 8.709], [8.777, -2.2688, 12.5803], [10.7278, -2.2572, 14.0514], [10.7277, 0.0009, 8.7007], [8.7767, 2.2718, 12.5678], [10.7277, 2.2718, 14.0499], [10.7277, 4.5428, 8.7007], [8.7771, 6.8125, 12.5804], [2.9258, -2.2864, 14.0515], [14.629, 0.001, 8.7047], [12.6788, 2.2719, 12.5677], [6.8174, -6.8154, 14.0771], [8.7762, -6.8154, 9.4576], [2.9258, 0.0078, 11.8551], [0.9613, -0.017, 14.827], [4.8769, -2.2716, 9.4507], [6.8427, -4.558, 11.8442], [4.877, -4.5529, 14.7435], [4.8773, 2.2718, 9.4575], [6.8109, 0.0145, 11.8443], [4.8901, -0.017, 14.827], [12.6789, -2.272, 9.4506], [6.8109, 4.5292, 11.8443], [4.8902, 4.5608, 14.827], [8.7765, -2.272, 9.4507], [10.7278, -4.5513, 11.855], [8.7633, -4.5263, 14.8269], [8.7747, 2.2718, 9.454], [10.7278, 0.0096, 11.8242], [8.7765, 0.0093, 14.7435], [8.7765, 6.8156, 9.4506], [10.7277, 4.5341, 11.8241], [8.7765, 4.5343, 14.7436], [12.6808, 2.2718, 9.454], [14.6447, 0.0146, 11.8442], [12.6791, 0.0094, 14.7434], [2.9254, 2.2725, 17.1517]]}}}], "hops, with energies likewise": [{"hop": 1, "from form": 1, "to form": 1, "moves": ["Ca goes 3.9 Å"], "saddle, eV": {"r²SCAN": 0.44, "PBEsol": 0.36, "RPBE": 0.39}, "r²SCAN Vineyard prefactor from form 1, THz": 3.7}, {"hop": 2, "from form": 1, "to form": 1, "moves": ["Ca goes 4.54 Å"], "saddle, eV": {"r²SCAN": 0.64, "PBEsol": 0.65, "RPBE": 0.53}, "r²SCAN Vineyard prefactor from form 1, THz": 3.5}], "directions": {"along [001]": {"the hops in one period of r²SCAN's route, each in some orientation and sense": [1], "limiting hop": {"r²SCAN": 1, "PBEsol": 1, "RPBE": 1}, "migration barrier, eV": {"r²SCAN": 0.44, "PBEsol": 0.36, "RPBE": 0.39, "spread": "0.08 eV, or 19% of their mean size"}, "activation energy, with its formation, eV": {"r²SCAN": 2.01, "PBEsol": 2.06, "RPBE": 1.83, "spread": "0.23 eV, or 12% of their mean size"}, "rates": {"r²SCAN unstable mode, i THz": 1.6, "r²SCAN Vineyard prefactor from form 1, in the fixed cell, THz": 3.7, "log10 of the passages over one such saddle each way, per second, over the number of defects in the lowest form": {"100 °C": {"r²SCAN": 6.6, "PBEsol": 7.6, "RPBE": 7.3, "spread": 1.0}, "300 °C": {"r²SCAN": 8.7, "PBEsol": 9.4, "RPBE": 9.2, "spread": 0.7}, "400 °C": {"r²SCAN": 9.3, "PBEsol": 9.8, "RPBE": 9.7, "spread": 0.5}}}, "log10 of the defect's own diffusion coefficient at 300 °C, in cm²/s": {"r²SCAN": -6.1, "PBEsol": -5.5, "RPBE": -5.7}, "log10 of δD, in cm³/s": {"100 °C": {"r²SCAN": -36.4, "PBEsol": -37.1, "RPBE": -34.0, "spread": 3.1}, "300 °C": {"r²SCAN": -27.0, "PBEsol": -27.4, "RPBE": -25.4, "spread": 2.0}, "400 °C": {"r²SCAN": -24.3, "PBEsol": -24.7, "RPBE": -23.0}}, "limiting saddle, in r²SCAN": {"moving atoms": [{"element": "Ca", "off the straight line": 0.09, "neighbours": {"Ca": "2 at 3.38", "Si": "2 at 3.42"}, "Bader charge": 0.16}], "structure": {"elements, in order": "Si8Ca8Si24Ca25", "positions": [[0.9752, 0.0, 7.2458], [4.8762, -4.5436, 7.2458], [4.8762, 0.0, 7.2458], [4.8762, 4.5436, 7.2458], [8.7772, -4.5436, 7.2458], [8.7772, 0.0, 7.2458], [8.7772, 4.5436, 7.2458], [12.6782, 0.0, 7.2458], [2.9257, 2.2718, 6.5], [6.8267, -2.2718, 6.5], [6.8267, 2.2718, 6.5], [6.8267, 6.8154, 6.5], [10.7277, -2.2718, 6.5], [10.7277, 2.2718, 6.5], [2.9257, -2.2718, 6.5], [6.8267, -6.8154, 6.5], [2.9275, 0.0017, 8.7084], [8.8165, -6.8155, 12.6474], [2.9872, 2.2717, 14.2065], [6.8292, -4.5495, 8.7049], [4.8762, -2.3136, 12.5496], [6.8444, -2.3171, 14.0208], [6.825, 0.0017, 8.7084], [4.8764, 2.2717, 12.6556], [6.7652, 2.2718, 14.2068], [6.825, 4.5419, 8.7084], [12.6783, -2.2302, 12.5495], [6.8443, 6.8607, 14.0208], [10.7295, -4.5453, 8.7084], [8.7772, -2.2719, 12.5468], [10.7101, -2.2267, 14.0206], [10.7252, 0.0058, 8.705], [8.7378, 2.2717, 12.6475], [10.7158, 2.2717, 14.097], [10.7252, 4.5377, 8.705], [8.7772, 6.8152, 12.5468], [2.9081, -2.3171, 14.0208], [14.6312, 0.0058, 8.7049], [12.6782, 2.2717, 12.6133], [6.8387, -6.8155, 14.0971], [8.7857, -6.8155, 9.4634], [2.9386, 0.0088, 11.8396], [1.0085, -0.0068, 14.7864], [4.8763, -2.2778, 9.4448], [6.8482, -4.5784, 11.8368], [4.8762, -4.5538, 14.7416], [4.8763, 2.2718, 9.4636], [6.8138, 0.0089, 11.8395], [4.8762, -0.1742, 14.7296], [12.6782, -2.2659, 9.4448], [6.8139, 4.5345, 11.8395], [4.8762, 4.7176, 14.7295], [8.7773, -2.2719, 9.4446], [10.7405, -4.5527, 11.8396], [8.8106, -4.537, 14.7864], [8.7687, 2.2718, 9.4635], [10.7062, 0.0346, 11.8368], [8.7439, -0.0068, 14.7863], [8.7772, 6.8154, 9.4446], [10.7062, 4.5089, 11.8368], [8.7439, 4.5503, 14.7864], [12.6782, 2.2718, 9.4566], [14.6502, 0.0346, 11.8367], [12.6782, 0.01, 14.7416], [4.8765, 2.2719, 17.0581]]}}}, "across [001]": {"the hops in one period of r²SCAN's route, each in some orientation and sense": [2], "limiting hop": {"r²SCAN": 2, "PBEsol": 2, "RPBE": 2}, "migration barrier, eV": {"r²SCAN": 0.64, "PBEsol": 0.65, "RPBE": 0.53, "spread": "0.12 eV, or 20% of their mean size"}, "activation energy, with its formation, eV": {"r²SCAN": 2.21, "PBEsol": 2.35, "RPBE": 1.97, "spread": "0.38 eV, or 17% of their mean size"}, "rates": {"r²SCAN unstable mode, i THz": 1.2, "r²SCAN Vineyard prefactor from form 1, in the fixed cell, THz": 3.5, "log10 of the passages over one such saddle each way, per second, over the number of defects in the lowest form": {"100 °C": {"r²SCAN": 3.9, "PBEsol": 3.8, "RPBE": 5.4, "spread": 1.6}, "300 °C": {"r²SCAN": 6.9, "PBEsol": 6.9, "RPBE": 7.9, "spread": 1.0}, "400 °C": {"r²SCAN": 7.8, "PBEsol": 7.7, "RPBE": 8.6, "spread": 0.9}}}, "log10 of the defect's own diffusion coefficient at 300 °C, in cm²/s": {"r²SCAN": -7.7, "PBEsol": -7.8, "RPBE": -6.8}, "log10 of δD, in cm³/s": {"100 °C": {"r²SCAN": -39.0, "PBEsol": -40.8, "RPBE": -35.8, "spread": 5.0}, "300 °C": {"r²SCAN": -28.6, "PBEsol": -29.8, "RPBE": -26.5, "spread": 3.3}, "400 °C": {"r²SCAN": -25.7, "PBEsol": -26.7, "RPBE": -23.9, "spread": 2.8}}, "limiting saddle, in r²SCAN": {"moving atoms": [{"element": "Ca", "off the straight line": 0.84, "neighbours": {"Ca": "2 at 3.77", "Si": "2 at 4.53"}, "Bader charge": -0.31, "moment": 0.11}], "structure": {"elements, in order": "Si8Ca8Si24Ca25", "positions": [[0.9752, 0.0, 7.2458], [4.8762, -4.5436, 7.2458], [4.8762, 0.0, 7.2458], [4.8762, 4.5436, 7.2458], [8.7772, -4.5436, 7.2458], [8.7772, 0.0, 7.2458], [8.7772, 4.5436, 7.2458], [12.6782, 0.0, 7.2458], [2.9257, 2.2718, 6.5], [6.8267, -2.2718, 6.5], [6.8267, 2.2718, 6.5], [6.8267, 6.8154, 6.5], [10.7277, -2.2718, 6.5], [10.7277, 2.2718, 6.5], [2.9257, -2.2718, 6.5], [6.8267, -6.8154, 6.5], [2.9257, 0.0, 8.7082], [8.777, -6.8171, 12.5873], [2.9257, 2.2744, 14.0747], [6.8267, -4.5436, 8.7058], [4.8763, -2.2701, 12.5873], [6.8384, -2.2743, 14.0577], [6.8277, 0.0001, 8.7061], [4.8763, 2.2702, 12.5874], [6.8384, 2.2744, 14.0577], [6.8267, 4.5437, 8.7058], [12.6703, -2.2756, 12.5803], [6.8149, 6.8129, 14.0577], [10.7277, -4.5447, 8.7047], [8.7849, -2.2756, 12.5803], [10.7276, -2.2726, 14.0698], [10.7277, 0.0001, 8.7043], [8.7849, 2.2757, 12.5803], [10.7276, 2.2726, 14.0698], [10.7277, 4.5448, 8.7047], [8.777, 6.8172, 12.5873], [2.9256, -2.2744, 14.0746], [14.6277, 0.0001, 8.7061], [12.6703, 2.2757, 12.5803], [6.8149, -6.8129, 14.0577], [8.7772, -6.817, 9.452], [2.9257, 0.0001, 11.8541], [0.9487, 0.0, 14.7871], [4.8762, -2.2702, 9.452], [6.8266, -4.5436, 11.8351], [4.8768, -4.5339, 14.7514], [4.8762, 2.2702, 9.452], [6.826, 0.0, 11.8383], [4.9026, 0.0, 14.7871], [12.6766, -2.2725, 9.4504], [6.8267, 4.5436, 11.8351], [4.8768, 4.5339, 14.7514], [8.7788, -2.2725, 9.4504], [10.7276, -4.5453, 11.8336], [8.7765, -4.5533, 14.7514], [8.7788, 2.2726, 9.4504], [10.7276, 0.0, 11.8315], [8.7715, 0.0, 14.749], [8.7772, 6.8171, 9.452], [10.7276, 4.5454, 11.8336], [8.7765, 4.5534, 14.7514], [12.6766, 2.2726, 9.4504], [14.6293, 0.0, 11.8383], [12.6837, 0.0001, 14.749], [2.9256, 0.0005, 17.9963]]}}}}, "for reference, copper's adatom on (111), calculated alike": {"migration barrier, eV": {"r²SCAN": 0.05, "PBEsol": 0.05, "RPBE": 0.05}, "activation energy, with its formation, eV": {"r²SCAN": 0.94, "PBEsol": 0.99, "RPBE": 0.75}}, "doubts": ["Some of these results are doubtful; see the notes after them."], "notes_on_the_results": {"doubts": ["The search found other magnetic states, lower by up to 0.10 eV in r²SCAN and 0.03 eV in RPBE. Their energies are used, but their structures weren't relaxed again. r²SCAN tends to overstate metals' magnetism.", "Among the single defects, which set the chemical potentials: The search found other magnetic states, lower by up to 0.09 eV in r²SCAN. Their energies are used, but their structures weren't relaxed again. r²SCAN tends to overstate metals' magnetism."]}, "run_times": ["r²SCAN relaxation of the crystal, and its stresses in each functional, in the DFT code (4 atoms): 93 s on 16 vCPUs (AMD EPYC).", "r²SCAN relaxation of the clean face in the DFT code (8 atoms): 8 s on 16 vCPUs (Intel Xeon).", "r²SCAN relaxation, 4 runs (64 to 65 atoms): 9 to 11 s each on one H100.", "r²SCAN single point, with a search for lower electronic states, in the DFT code, 4 runs (64 to 65 atoms): 18 to 42 s each on one H100.", "PBEsol single point, with a search for lower electronic states, in the DFT code, 4 runs (64 to 65 atoms): 15 to 17 s each on one H100.", "RPBE single point, with a search for lower electronic states, in the DFT code, 4 runs (64 to 65 atoms): 10 to 30 s each on one H100.", "r²SCAN vibrations in the DFT code (64 atoms): 27 s on one H100.", "search for forms and paths on a learned potential, 2 runs (65 atoms): 204 to 224 s each on 16 vCPUs (AMD EPYC).", "r²SCAN single points on proposed structures in the DFT code, 2 runs (65 atoms): 14 to 18 s each on one H100.", "r²SCAN climbing-image elastic band in the DFT code, 2 runs (65 atoms): 25 to 28 s each on one H100.", "r²SCAN vibrations, for some of the atoms, in the DFT code, 6 runs (65 atoms): 46 to 63 s each on one H100."]}